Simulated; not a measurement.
{"formula": "CaAg4Al8", "space_group": "I4/mmm", "property": "optical response and colour of a metal", "method": {"name": "r²SCAN", "program": "dft", "known_error": "In our tests on 21 metals, its reflectance near 633 nm missed the measured one by 4 percentage points in the median, but by 19 to 28 in copper, TiN and AuAl₂, and in an earlier test by 38 in VN."}, "notes": ["The spectrum is that of independent particles, without local fields or spin–orbit coupling. The free electrons' damping isn't calculated, but taken as 0.1 eV. The transitions between bands are smeared by 0.1 eV, and their lifetimes, which would smooth peaks and dips, are left out.", "A reflectance is a flat surface's at normal incidence, and the colour is that of its mirror reflection in daylight. They and ε are means over polarisations. The film is free-standing and has that mean ε, and the sunlight is AM1.5G. The sphere is far smaller than the wavelength, and a value for a range is a mean over photon energy.", "r²SCAN puts the filled d bands of Ag too high, so any transitions from them begin too low, in a true metal by some tenths of an eV.", "The lowest plasmon is taken as the first energy at which ε₁ rises through zero with an ε₂ under 2, or under 5 if that zero is sharp. The strongest peak of energy loss can lie far higher. Over 8 eV ε₁ often grazes zero, so the plasmon can be many eV wide, and another zero could have counted. Its energy hasn't been tested against measurement."], "values": {"unscreened_plasma_energy_of_free_electrons_eV": 4.71, "polarisation_of_plasmon_and_onset": "none, as they are those of the mean ε", "lowest_plasmon_eV": 13.61, "interband_onset_eV": null, "reflectance_percent": {"450 nm": 72, "550 nm": 69, "633 nm": 68, "650 nm": 67}, "permittivity_at_633_nm": {"ε1": -9.2, "ε2": 38}, "interband_ε2": {"0.5 eV": 81, "0.75 eV": 57, "1 eV": 45, "1.25 eV": 41, "1.5 eV": 44, "2 eV": 37, "3 eV": 16, "5 eV": 3.4}, "plasmonic_quality_−ε1/ε2_at_633_nm": 0.24, "colour_CIELAB": {"L*": 86, "a*": 0, "b*": -3, "C*": 3}, "sunlight_absorbed_by_an_opaque_piece_percent": 31, "daylight_through_a_10_nm_film_percent": 11, "width_of_hyperbolic_range_eV": 0.0, "absorption_of_a_small_sphere_in_water_um2_per_um3": {"400 to 700 nm": 8.2, "700 to 1350 nm": 3.2}, "mean_interband_ε2_from_800_to_2500_nm": 51}, "structure": {"cell": {"a": 9.154, "c": 5.453}, "sites": [["Ca", "2a", 0, 0, 0], ["Ag", "8f", 0.25, 0.25, 0.25], ["Al", "8i", 0.3543, 0, 0], ["Al", "8j", 0.2815, 0.5, 0]], "relaxed_in": "r²SCAN", "starting_structure": "a guess, made by putting other elements into another crystal's structure, and relaxing or resizing it with learned potentials"}, "ground_state": {"method": "r²SCAN", "program": "dft", "energy_above_hull_meV_per_atom": 28, "magnetic_order": "none"}, "notes_on_the_results": {"notes": ["The free electrons' plasma energy is 4.71 eV (4.7 across c and 4.8 along c). The mean ε₁ first rises through zero at 1.27 eV, but with an ε₂ of 42 that is too damped to count as a plasmon. The lowest zero that is sharp, or has little loss, is the plasmon at 13.61 eV.", "The mean ε₂ of the transitions between bands is already over 1 at 0.3 eV, the lowest energy that is looked at, so no onset is given. A clear window, in which it stays under 1 just above the plasmon, is looked for only where the plasmon lies under 5 eV.", "At 633 nm, depending on the polarisation, it reflects 66% across c and 70% along c, a contrast of 4 points.", "The absorption of a small sphere of it in water has no strong, clear peak between 0.5 and 5 eV, but rises to 115 μm² per μm³ by 5 eV. The sphere's plasmon needs ε₁ near −3.5 and a small ε₂.", "From 1.17 eV to 1.63 eV, ε₁ is negative for one polarisation and positive for another. But to count as hyperbolic it has to be larger in size than ε₂ in both, and no such range is 0.05 eV wide. Within that stretch it comes nearest at 1.22 eV, where ε is −4.1 + 45i across c and 3.5 + 37i along c."]}, "run_times": {"this_property": ["r²SCAN single point with independent-particle optics (13 atoms, 256 k-points, 128-point k-mesh for the optics, 130 bands, k·p interpolation between the k-points): 78 s on 4 vCPUs (AMD EPYC)."]}}